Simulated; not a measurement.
{"formula": "Ir3Se8", "space_group": "R-3", "property": "orbital make-up of the electronic states", "method": {"name": "r²SCAN, with Löwdin's projections of the states", "program": "our DFT code", "known_error": "In our tests on 61 crystals, our DFT code and VASP agreed within 0.05 eV on a centre and 1 point on a share nine times in ten, but another choice of orbitals often changes a share by 10 to 60% of itself, and typically moves a centre by 0.1 eV, or by 0.3 for an early metal's d and 0.7 for a metal's p."}, "notes": ["Our DFT code projects the states on free atoms' orbitals, made orthogonal by Löwdin's method, and our own script averages over energy, so counts and shares are approximate.", "A shell's centre is the mean energy of the middle 80% of its filled states, over all its element's atoms, and its marks are the means around their 10% and 90% points. Its count includes its share of the bonds, so a formally empty shell has one too.", "Energies are from the Fermi level, and states are counted down to −12 eV, or −17 for Se 4p. A shell may have gaps between its marks, so its centre is a mean and needn't be a level. Weight in a distant band can pull a mark far out, and the centre too.", "Densities of states are of both spins, and are converged to about 5%, except beside narrow peaks and in dips. Those at the Fermi level are averaged over about 0.1 eV, so beside a steep edge they take in its tail.", "The rest of the states lies in shells that aren't named, such as most elements' outer s, or in no orbital, as between the atoms. Most metals' empty p shells aren't projected on, so their neighbours' counts and shares take in part of that weight.", "These states are calculated without spin–orbit coupling, which would split Ir 5d and Se 4p."], "values": {"filled_shells": {"Ir 5d": {"electrons_per_atom": 7.7, "centre_eV": -3.92, "lower_mark_eV": -6.6, "upper_mark_eV": -2.0}, "Se 4p": {"electrons_per_atom": 4.2, "centre_eV": -4.9, "lower_mark_eV": -7.8, "upper_mark_eV": -1.9}}, "states_at_the_fermi_level_per_eV_per_atom": 0.38, "mean_states_per_eV_per_atom_in_ranges_from_the_fermi_level": {"−1.5 to 0 eV": 0.19, "−0.3 to 0 eV": 0.21, "0 to 0.3 eV": 0.55, "0 to 1.5 eV": 0.61}, "shares_at_the_fermi_level_percent": {"Se 4p": 55, "Ir 5d": 34, "the rest": 11}, "states_at_the_fermi_level_per_eV_per_atom_of_its_element": {"Ir 5d": 0.48, "Se 4p": 0.29}}, "structure": {"cell": {"a": 8.519, "c": 10.394}, "sites": [["Ir", "9d", 0.5, 0, 0.5], ["Se", "6c", 0, 0, 0.1264], ["Se", "18f", 0.0101, 0.2571, 0.3733]], "relaxed_in": "r²SCAN", "starting_structure": "a calculated one from the Materials Project"}, "ground_state": {"method": "r²SCAN", "program": "our DFT code", "energy_above_hull_meV_per_atom": 0, "magnetic_order": "none"}, "notes_on_the_results": {"notes": ["Within 1.5 eV of the Fermi level the density of states, per eV and atom and averaged over about 0.1 eV, is highest (0.92) at +1.00 eV. Unaveraged, it is under 0.002, as in a gap or a very light band, from about −1.03 to −0.73 eV."]}, "run_times": {"this_property": ["Our DFT code, r²SCAN single point with density of states (11 atoms, 6×6×6 k-mesh, 11×11×11 k-mesh for the density of states): 24 s on 16 vCPUs (AMD EPYC)."]}}